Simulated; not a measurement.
{"formula": "BaAgF5", "space_group": "P-1", "property": "refractive index and optical absorption", "method": {"name": "r²SCAN by independent particles, moved to HSE06's gap, without excitons, local fields, phonons or spin–orbit coupling", "program": "dft", "known_error": "In our tests on 54 crystals with direct gaps over 1.2 eV, it missed the refractive index measured below the gap by 3% on average, while Abbe numbers were about a quarter too high, and absorption near the edge was often only half the measured."}, "notes": ["If this gap lies between the filled and the empty d levels of Ag, excitations within that shell can absorb light far below it.", "The onsets share the error of HSE06's gap. In our one test on a compound with trivalent Cu, Ag or Au, the mixed-valent AgO, HSE06's gap was a few tenths of an eV narrower than the measured one, though it often overstates other metals' gaps between d levels.", "Coordinates of k are in the reciprocal axes of the conventional cell.", "The remaining notes are on the crystal's structure and ground state.", "In our tests on oxides and fluorides of Cu or Ag that is beyond divalent, the gap in r²SCAN was typically 45 to 65% narrower than HSE06's, which may itself be too wide."], "caution": "Some of these results are doubtful; see the notes after them.", "values": {"refractive_index_at_long_wavelengths": 1.74, "electronic_permittivity": 3.01, "refractive_index_at_589_nm": 1.79, "refractive_index_at_589_nm_by_polarisation": {"at 41° from b": 1.54, "at 49° from b": 1.88, "at 22° from c": 1.93}, "birefringence_at_long_wavelengths": 0.332, "birefringence_at_589_nm": 0.392, "abbe_number": 14, "onset_of_direct_absorption_at_1_per_μm_eV": 3.06, "onset_above_band_gap_eV": 0.08, "onset_of_direct_absorption_at_10_per_μm_eV": 3.83, "direct_absorption_at_589_nm_per_μm": 0, "efficiency_of_an_ideal_solar_cell_0.5_μm_thick_by_direct_absorption_percent": 3.7}, "structure": {"cell": {"a": 4.646, "b": 6.231, "c": 7.628, "alpha": 89.76, "beta": 104.97, "gamma": 91.71}, "sites": [["Ag", "2i", -0.0047, 0.295, 0.1582], ["Ba", "2i", 0.3233, 0.2053, 0.6689], ["F", "2i", 0.2034, 0.9856, 0.3686], ["F", "2i", 0.2179, 0.4937, 0.3455], ["F", "2i", 0.2525, 0.8906, 0.0208], ["F", "2i", 0.2475, 0.3624, -0.0024], ["F", "2i", 0.2719, 0.7484, 0.6883]], "relaxed_in": "r²SCAN", "starting_structure": "a guess, made by putting other elements into another crystal's structure, and relaxing or resizing it with learned potentials"}, "ground_state": {"method": "r²SCAN", "program": "dft", "energy_above_hull_meV_per_atom": 7, "magnetic_order": "none"}, "notes_on_the_results": {"notes": ["Every transition is moved up by 1.52 eV, which makes the least direct gap 2.98 eV, as in HSE06. That is also its band gap.", "The transition across r²SCAN's least direct gap, at the zone-boundary point k = (0.5, 0, 0), is forbidden or nearly so: its Kane energy 2|p|²/m is under 0.01 eV. No transition at that point up to 3.0 eV higher has a mean Kane energy of 1 eV.", "Some polarisation reaches 1 per μm at 3.04 eV, and at 3.31 eV all of them do, a spread of 0.27 eV. The first polarisation lies at 37° from c and the last nearly perpendicular to the bc plane, 68° apart.", "Up to 10 eV, the mean ε₂, smoothed, has peaks of 0.77 at 3.2 eV, 0.98 at 4.3 eV, 2.1 at 5.3 eV and 7.6 at 6.3 eV.", "Sunlight (AM1.5G) offers 2.0 mA/cm² above the band gap of 2.98 eV, of which a film 500 nm thick on a mirror, with no reflection at its front, absorbs 1.5. With only the radiative loss of a perfect absorber with that gap, a film's efficiency would be 3.7%. That is as uncertain as the absorption near the edge.", "The shift exceeds the gap that it corrects, so the strength of the absorption near the edge is uncertain.", "In hindsight, the test on AgO probably shows no error of HSE06's."]}, "run_times": {"this_property": ["HSE06 single point with band energies (14 atoms, 72 k-points, bands at 6 k-points): 42 s on 16 vCPUs (AMD EPYC).", "r²SCAN single point with independent-particle optics, 2 runs (14 atoms, 90 k-points): 26 s (1 k-point for the optics, 29 empty bands) and 12 min (55 empty bands) on 4 vCPUs (AMD EPYC).", "Together these used 63 vCPU-minutes."]}}